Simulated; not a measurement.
{"material": "Ir(111) on NaF(001) (rock salt structure)", "family": "metal films on oxides and halides", "design": {"metal": "Ir(111)", "substrate": "NaF(001)"}, "interface": "Ir(111) on NaF(001) (rock salt structure)", "metal_structure": "fcc", "model": "A clean film on a clean face, at 0 K. It is strained to a common cell with at least six of its atoms to a layer, and never to a smaller one or a multiple of that, even where the two lattices match, so it usually meets the face at many different sites. The work of adhesion is the work to part them, or twice the metal's surface energy if that is less. The contact angle follows from it by the Young–Dupré equation.", "method": "r²SCAN+rVV10 with PAW, in the DFT code. The learned potential PET-MAD searched for the face's reconstruction and the film's placing, and DFT relaxed the lowest that it found, with the ceramic's lower half held and the film's outer layers rigid. There is no dipole correction. The metal's surface energy is for the film's own strain, by r²SCAN+rVV10, with its own PAW datasets and a smooth cutoff centred on 570 eV. The crystal was strained in the plane as the film is, and its planes' spacing was relaxed. A slab of eight such planes, with one cell in the plane and so no room to reconstruct, was relaxed, and counted from that crystal. With no strain that method gives 2.95 J/m², against 2.91 at 450 eV in the DFT code. Each material's crystal and the ceramic's surface energy were calculated once beforehand, and aren't among this design's timed runs. The crystals are from the DFT code, and a surface energy whose method isn't given above is from the DFT code.", "check_against_measurements": {"summary": "The work of adhesion was compared with published wetting, mostly read at second hand (Harding 1970, Ogino 1973, Li 1992, Gladkikh 2015, and others). Nearly all is of liquid drops, whose works were divided by 0.78, the median ratio of the liquids' measured tensions to the calculated surface energies. On 46 pairs, changes were 0.73 J/m² off, against 0.84 for predicting none, but changes of substrate alone were no better than predicting none, and Fe, Co and Ni on silica came out about 1 J/m² too low. So the least change is supported only for a change of metal. A single contact angle, fitted to all pairs, does better, at 0.60. Pairs that reacted in the laboratory were left out, though some are allowed here, such as Ti on MgO. The angle was not scored, and the height and the barrier are unchecked. Three pairs that were found later, on Y₂O₃ and BaTiO₃, were missed by 0.4 to 0.6 J/m², and leave those figures nearly as they are. Only 16 of the listed crystals were compared, so the rest are unchecked, as are films of Sb, Bi and compounds.", "properties": {"work of adhesion": {"bar": "missed, with an error in a change of 0.73 J/m² where at most 0.45 was allowed, and 73% of signs right where 80% were needed", "least_change_taken_as_resolved": "0.8 J/m²"}}, "failed": {"a work of adhesion's change between two substrates": "an error in a change of 0.68 J/m², against a bar of 0.45 and 0.60 for predicting no change"}}, "caution": "Some of these results are doubtful; see the notes after them.", "work_of_adhesion_J_per_m2": 0.43, "work_to_part_J_per_m2": 0.43, "work_to_part_before_sides_relax_J_per_m2": 0.44, "work_to_part_by_PET_MAD_J_per_m2": 0.29, "given_back_as_sides_relax_J_per_m2": {"film": 0.01, "ceramic": 0.0}, "contact_angle_degrees": 148, "metal_surface_energy_J_per_m2": 2.76, "ceramic_surface_energy_mean_of_both_faces_J_per_m2": 0.44, "first_layer_above_highest_ceramic_atom_angstrom": 3.01, "first_layer_to_nearest_ceramic_atom": {"Ir–F": {"least_angstrom": 2.98, "mean_angstrom": 3.35, "film_atoms": 14, "film_atoms_near_the_least": 7, "near_means_within_angstrom": 0.35}, "Ir–Na": {"least_angstrom": 3.13, "mean_angstrom": 3.36, "film_atoms": 14, "film_atoms_near_the_least": 10, "near_means_within_angstrom": 0.35}}, "in_the_top_angstrom_of_a_cell_of_the_bare_face": "1 F and 1 Na", "area_angstrom2": 83.6, "film_principal_strains": [-0.0267, -0.0367], "angle_as_laid_between_film_shortest_in_plane_bond_and_face_shortest_repeat_degrees": 15.3, "k_mesh": [6, 2, 1], "electron_barrier_with_HSE06_edges_eV": 5.06, "ceramic_HSE06_gap_on_its_mesh_eV": 8.72, "barrier_range_over_the_middle_atoms_eV": 0.15, "barrier_definition": "The bulk's HSE06 conduction edge, lined up on the electrostatic potential at the slab's middle atoms, less the slab's r²SCAN+rVV10 Fermi level. The range is the span of those atoms' line-ups. That span is between single sites of a thin, relaxed slab, and isn't the mean's error. In 173 test designs the innermost atoms alone moved the mean by at most about 0.25 eV.", "structure_relaxed_by_PET_MAD": {"cell_angstrom": [[3.232, 3.232, 0.0], [-12.928, 12.928, 0.0], [0.0, 0.0, 27.662]], "elements": ["F", "F", "F", "F", "F", "F", "F", "F", "Na", "Na", "Na", "Na", "Na", "Na", "Na", "Na", "F", "F", "F", "F", "F", "F", "F", "F", "Na", "Na", "Na", "Na", "Na", "Na", "Na", "Na", "F", "F", "F", "F", "F", "F", "F", "F", "Na", "Na", "Na", "Na", "Na", "Na", "Na", "Na", "F", "F", "F", "F", "F", "F", "F", "F", "Na", "Na", "Na", "Na", "Na", "Na", "Na", "Na", "Ir", "Ir", "Ir", "Ir", "Ir", "Ir", "Ir", "Ir", "Ir", "Ir", "Ir", "Ir", "Ir", "Ir", "Ir", "Ir", "Ir", "Ir", "Ir", "Ir", "Ir", "Ir", "Ir", "Ir", "Ir", "Ir", "Ir", "Ir", "Ir", "Ir", "Ir", "Ir", "Ir", "Ir", "Ir", "Ir", "Ir", "Ir", "Ir", "Ir", "Ir", "Ir", "Ir", "Ir", "Ir", "Ir", "Ir", "Ir", "Ir", "Ir", "Ir", "Ir", "Ir", "Ir", "Ir", "Ir"], "positions_angstrom": [[-8.078, 11.308, 5.5], [-8.078, 14.54, 5.5], [-4.846, 8.077, 5.5], [-4.846, 11.308, 5.5], [-1.614, 4.845, 5.5], [-1.614, 8.077, 5.5], [-11.31, 14.54, 5.5], [1.618, 4.845, 5.5], [-6.463, 12.924, 5.533], [-9.695, 12.924, 5.533], [-3.231, 9.692, 5.533], [-6.463, 9.692, 5.533], [0.001, 6.46, 5.533], [-3.231, 6.46, 5.533], [-9.695, 16.156, 5.533], [0.001, 3.228, 5.533], [-9.696, 9.696, 7.819], [-9.696, 12.928, 7.819], [-6.464, 6.464, 7.819], [-6.464, 9.696, 7.819], [-3.232, 3.232, 7.819], [-3.232, 6.464, 7.819], [0.0, 0.0, 7.819], [-0.0, 3.232, 7.819], [-8.08, 11.312, 7.819], [-11.312, 11.312, 7.819], [-4.848, 8.08, 7.819], [-8.08, 8.08, 7.819], [-1.616, 4.848, 7.819], [-4.848, 4.848, 7.819], [1.616, 1.616, 7.819], [-1.616, 1.616, 7.819], [-8.071, 11.306, 10.132], [-11.314, 11.316, 10.129], [-4.855, 8.089, 10.133], [-8.08, 8.08, 10.142], [-1.616, 4.848, 10.134], [-4.846, 4.847, 10.129], [1.616, 1.617, 10.136], [-1.614, 1.616, 10.139], [-9.698, 9.698, 10.118], [-9.696, 12.927, 10.12], [-6.463, 6.463, 10.119], [-6.466, 9.695, 10.128], [-3.234, 3.231, 10.13], [-3.234, 6.464, 10.121], [-0.001, -0.001, 10.13], [-0.001, 3.233, 10.121], [-9.685, 9.691, 12.418], [-9.7, 12.936, 12.427], [-6.47, 6.476, 12.42], [-6.468, 9.695, 12.563], [-3.243, 3.24, 12.497], [-3.226, 6.459, 12.431], [0.009, -0.012, 12.513], [0.004, 3.234, 12.42], [-8.086, 11.323, 12.436], [-11.302, 11.304, 12.441], [-4.838, 8.076, 12.437], [-8.084, 8.079, 12.448], [-1.618, 4.846, 12.446], [-4.856, 4.854, 12.44], [1.616, 1.614, 12.446], [-1.613, 1.619, 12.446], [0.391, 9.225, 15.475], [-0.295, 6.679, 15.439], [-1.446, 11.073, 15.548], [-2.142, 8.536, 15.537], [-3.3, 12.914, 15.407], [-3.987, 10.373, 15.505], [-5.141, 14.768, 15.546], [-5.842, 12.226, 15.5], [-6.989, 16.604, 15.48], [-7.678, 14.072, 15.539], [-8.84, 18.46, 15.523], [-9.535, 15.918, 15.43], [-10.681, 20.303, 15.527], [-11.374, 17.768, 15.551], [-1.755, 7.067, 17.714], [0.778, 7.764, 17.708], [-3.61, 8.915, 17.75], [-1.067, 9.605, 17.746], [-5.453, 10.762, 17.701], [-2.917, 11.461, 17.724], [-7.3, 12.605, 17.75], [-4.754, 13.298, 17.722], [-9.148, 14.46, 17.715], [-6.61, 15.148, 17.747], [-10.99, 16.298, 17.736], [-8.451, 16.993, 17.707], [-12.844, 18.152, 17.739], [-10.303, 18.839, 17.752], [-0.687, 8.141, 19.949], [-1.38, 5.602, 19.949], [-2.534, 9.988, 19.949], [-3.227, 7.449, 19.949], [-4.381, 11.835, 19.949], [-5.073, 9.295, 19.949], [-6.228, 13.682, 19.949], [-6.92, 11.142, 19.949], [-8.074, 15.528, 19.949], [-8.767, 12.989, 19.949], [-9.921, 17.375, 19.949], [-10.614, 14.836, 19.949], [-11.768, 19.222, 19.949], [-12.461, 16.683, 19.949], [0.39, 9.218, 22.162], [-0.302, 6.679, 22.162], [-1.457, 11.065, 22.162], [-2.149, 8.526, 22.162], [-3.304, 12.912, 22.162], [-3.996, 10.373, 22.162], [-5.15, 14.759, 22.162], [-5.843, 12.22, 22.162], [-6.997, 16.606, 22.162], [-7.69, 14.066, 22.162], [-8.844, 18.452, 22.162], [-9.537, 15.913, 22.162], [-10.691, 20.299, 22.162], [-11.383, 17.76, 22.162]]}, "structure_relaxed_by_DFT": {"cell_angstrom": [[3.232, 3.232, 0.0], [-12.928, 12.928, 0.0], [0.0, 0.0, 27.662]], "elements": ["F", "F", "F", "F", "F", "F", "F", "F", "Na", "Na", "Na", "Na", "Na", "Na", "Na", "Na", "F", "F", "F", "F", "F", "F", "F", "F", "Na", "Na", "Na", "Na", "Na", "Na", "Na", "Na", "F", "F", "F", "F", "F", "F", "F", "F", "Na", "Na", "Na", "Na", "Na", "Na", "Na", "Na", "F", "F", "F", "F", "F", "F", "F", "F", "Na", "Na", "Na", "Na", "Na", "Na", "Na", "Na", "Ir", "Ir", "Ir", "Ir", "Ir", "Ir", "Ir", "Ir", "Ir", "Ir", "Ir", "Ir", "Ir", "Ir", "Ir", "Ir", "Ir", "Ir", "Ir", "Ir", "Ir", "Ir", "Ir", "Ir", "Ir", "Ir", "Ir", "Ir", "Ir", "Ir", "Ir", "Ir", "Ir", "Ir", "Ir", "Ir", "Ir", "Ir", "Ir", "Ir", "Ir", "Ir", "Ir", "Ir", "Ir", "Ir", "Ir", "Ir", "Ir", "Ir", "Ir", "Ir", "Ir", "Ir", "Ir", "Ir"], "positions_angstrom": [[-8.078, 11.308, 5.5], [-8.078, 14.54, 5.5], [-4.846, 8.077, 5.5], [-4.846, 11.308, 5.5], [-1.614, 4.845, 5.5], [-1.614, 8.077, 5.5], [-11.31, 14.54, 5.5], [1.618, 4.845, 5.5], [-6.463, 12.924, 5.533], [-9.695, 12.924, 5.533], [-3.231, 9.692, 5.533], [-6.463, 9.692, 5.533], [0.001, 6.46, 5.533], [-3.231, 6.46, 5.533], [-9.695, 16.156, 5.533], [0.001, 3.228, 5.533], [-9.696, 9.696, 7.819], [-9.696, 12.928, 7.819], [-6.464, 6.464, 7.819], [-6.464, 9.696, 7.819], [-3.232, 3.232, 7.819], [-3.232, 6.464, 7.819], [0.0, 0.0, 7.819], [0.0, 3.232, 7.819], [-8.08, 11.312, 7.819], [-11.312, 11.312, 7.819], [-4.848, 8.08, 7.819], [-8.08, 8.08, 7.819], [-1.616, 4.848, 7.819], [-4.848, 4.848, 7.819], [1.616, 1.616, 7.819], [-1.616, 1.616, 7.819], [-8.081, 11.306, 10.109], [-11.318, 11.311, 10.109], [-4.854, 8.079, 10.109], [-8.084, 8.076, 10.114], [-1.621, 4.846, 10.112], [-4.849, 4.842, 10.11], [1.614, 1.612, 10.112], [-1.619, 1.612, 10.109], [-9.699, 9.692, 10.096], [-9.7, 12.925, 10.102], [-6.467, 6.46, 10.094], [-6.468, 9.692, 10.116], [-3.236, 3.229, 10.111], [-3.235, 6.46, 10.104], [-0.003, -0.004, 10.113], [-0.003, 3.229, 10.092], [-9.693, 9.679, 12.367], [-9.716, 12.934, 12.392], [-6.479, 6.466, 12.362], [-6.473, 9.69, 12.465], [-3.25, 3.236, 12.436], [-3.226, 6.444, 12.401], [0.002, -0.016, 12.445], [-0.006, 3.224, 12.353], [-8.09, 11.309, 12.381], [-11.314, 11.302, 12.383], [-4.851, 8.071, 12.38], [-8.086, 8.073, 12.393], [-1.62, 4.839, 12.388], [-4.858, 4.845, 12.384], [1.608, 1.611, 12.39], [-1.623, 1.61, 12.379], [0.402, 9.238, 15.462], [-0.283, 6.691, 15.448], [-1.438, 11.081, 15.507], [-2.135, 8.546, 15.499], [-3.287, 12.927, 15.442], [-3.975, 10.383, 15.478], [-5.134, 14.778, 15.506], [-5.832, 12.24, 15.475], [-6.976, 16.616, 15.464], [-7.669, 14.08, 15.501], [-8.832, 18.473, 15.489], [-9.523, 15.931, 15.447], [-10.67, 20.311, 15.491], [-11.366, 17.777, 15.509], [-1.748, 7.076, 17.685], [0.789, 7.771, 17.681], [-3.598, 8.924, 17.714], [-1.057, 9.616, 17.708], [-5.444, 10.771, 17.678], [-2.906, 11.465, 17.694], [-7.29, 12.617, 17.713], [-4.749, 13.309, 17.692], [-9.138, 14.466, 17.686], [-6.599, 15.158, 17.71], [-10.983, 16.31, 17.701], [-8.444, 17.004, 17.68], [-12.832, 18.16, 17.703], [-10.292, 18.85, 17.715], [-0.678, 8.149, 19.927], [-1.371, 5.61, 19.927], [-2.525, 9.996, 19.927], [-3.218, 7.457, 19.927], [-4.372, 11.843, 19.927], [-5.064, 9.304, 19.927], [-6.219, 13.69, 19.927], [-6.911, 11.15, 19.927], [-8.065, 15.536, 19.927], [-8.758, 12.997, 19.927], [-9.912, 17.383, 19.927], [-10.605, 14.844, 19.927], [-11.759, 19.23, 19.927], [-12.452, 16.691, 19.927], [0.399, 9.226, 22.141], [-0.293, 6.687, 22.141], [-1.448, 11.073, 22.141], [-2.14, 8.534, 22.141], [-3.294, 12.92, 22.141], [-3.987, 10.381, 22.141], [-5.141, 14.767, 22.141], [-5.834, 12.228, 22.141], [-6.988, 16.614, 22.141], [-7.681, 14.074, 22.141], [-8.835, 18.461, 22.141], [-9.528, 15.921, 22.141], [-10.682, 20.307, 22.141], [-11.374, 17.768, 22.141]]}, "notes_on_the_results": {"warnings": ["To fit the cell, the film's area is reduced by over 5%. The metal's surface energy is that strained film's. The comparison with measurements used unstrained ones, so it doesn't test this one.", "The work to part, the contact angle and any cap on the work of adhesion are the strained film's too. A thick film or a drop would shed the strain, and its values would need a less strained cell."]}, "run_times": ["search of a film's placings with PET-MAD (120 atoms): 66 s on 16 vCPUs (Intel Xeon).", "r²SCAN+rVV10 relaxation of a slab, 5 runs (56 to 120 atoms): 40 to 764 s each on 16 vCPUs (AMD EPYC, Intel Xeon).", "r²SCAN+rVV10 relaxation of a joined cell (120 atoms): 283 s on 16 vCPUs (AMD EPYC).", "r²SCAN+rVV10 relaxation of a bare slab, 2 runs (64 atoms): 44 to 152 s each on 16 vCPUs (AMD EPYC, Intel Xeon).", "r²SCAN+rVV10 relaxation of a bare film in the DFT code, 2 runs (56 atoms): 197 to 223 s each on 16 vCPUs (AMD EPYC).", "r²SCAN+rVV10 single point of a crystal (2 atoms): 7 s on 16 vCPUs (Intel Xeon).", "HSE06 single point of a crystal (2 atoms): 13 s on 16 vCPUs (Intel Xeon).", "r²SCAN+rVV10 single point of a joined cell (120 atoms): 87 s on 16 vCPUs (AMD EPYC).", "r²SCAN+rVV10 relaxation of a metal's crystal and slab, 2 runs (8 atoms): 57 to 68 s each on 16 vCPUs (Intel Xeon)."]}